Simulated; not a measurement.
{"formula": "Bi2MgRuO6", "space_group": "P2_1/c", "property": "electric field gradients and quadrupole couplings", "method": {"name": "r²SCAN", "program": "dft", "known_error": "In our tests on 74 crystals, none a known magnet or with a U, 83 quadrupole couplings lay typically 10% from the measured ones, but small ones can be far off, and in four salts with nearly degenerate d orbitals Fe's Mössbauer splittings were mostly 1.6 to 3 times too large."}, "notes": ["The gradients are for atoms at rest. Vzz is the tensor's principal value of largest size. A coupling is the size of eQVzz/h, for the isotope's tabulated quadrupole moment Q (Stone, IAEA, INDC(NDS)-0833, 2021, and for Bi arXiv:2503.19488). A site's number counts its element's sites in the structure's order. The gradients are calculated with harder PAW data than usual, which can change the gradients at elements other than Bi by about a tenth.", "Spin–orbit coupling is left out, which can move the gradients at and beside Bi. In our tests it moved some heavy elements' by next to nothing, and Bi's in Bi₂Se₃ by over half.", "The gradients are those of the magnetic state, whose order, uneven filling of the orbitals or slight distortion can give a site a gradient or an asymmetry that the structure's symmetry forbids. Where it makes a site's atoms differ, the largest is given. An NQR line leaves out the hyperfine field of that order, which would split it.", "The remaining notes are on the crystal's structure and ground state.", "The magnetic orders were compared without spin–orbit coupling, which is strong on Ru, and can change which is lowest.", "r²SCAN can choose the wrong magnetic order, or give one to a crystal that really has none."], "caution": "Some of these results are doubtful; see the notes after them.", "values": {"sites": {"Bi": {"Vzz_1e21_V_per_m2": -23.2, "asymmetry": 0.29, "Vzz_axis": "at 52° to its shortest bond (to O)", "isotope": "209Bi", "quadrupole_coupling_size_MHz": 236, "highest_NQR_line_MHz": 39.1}, "Mg": {"Vzz_1e21_V_per_m2": 0.99, "asymmetry": 0.56, "isotope": "25Mg", "quadrupole_coupling_size_MHz": 4.75, "highest_NQR_line_MHz": 1.35}, "Ru": {"Vzz_1e21_V_per_m2": 8.5, "asymmetry": 0.25, "isotope": "101Ru", "quadrupole_coupling_size_MHz": 94.6, "highest_NQR_line_MHz": 28.0}, "O1": {"Vzz_1e21_V_per_m2": 3.61, "asymmetry": 0.99, "isotope": "17O", "quadrupole_coupling_size_MHz": 2.23, "highest_NQR_line_MHz": 0.592}, "O2": {"Vzz_1e21_V_per_m2": 3.44, "asymmetry": 0.73, "isotope": "17O", "quadrupole_coupling_size_MHz": 2.13, "highest_NQR_line_MHz": 0.59}, "O3": {"Vzz_1e21_V_per_m2": -3.87, "asymmetry": 0.67, "isotope": "17O", "quadrupole_coupling_size_MHz": 2.39, "highest_NQR_line_MHz": 0.669}}}, "structure": {"cell": {"a": 5.468, "b": 5.739, "c": 9.504, "beta": 123.51}, "sites": [["Bi", "4e", 0.2276, 0.0661, 0.7281], ["Mg", "2a", 0, 0, 0], ["Ru", "2d", 0.5, 0, 0.5], ["O", "4e", 0.1582, 0.0337, 0.2541], ["O", "4e", 0.1995, 0.6807, 0.0216], ["O", "4e", 0.3568, 0.223, 0.0517]], "relaxed_in": "r²SCAN", "starting_structure": "a calculated one from the Alexandria database"}, "ground_state": {"method": "r²SCAN", "program": "dft", "energy_above_hull_meV_per_atom": 24, "magnetic_order": "antiferromagnetic"}, "notes_on_the_results": {"notes": ["By Löwdin's projections, Bi's p orbital along the axis of Vzz holds 0.60 electrons, and the two across it 0.53 each on average. These counts move charge from anions to cations, so they compare only between sites with like neighbours, and to about 0.03 electron. In our tests an imbalance of under 0.2 electron followed the gradient poorly.", "Where the asymmetry is near 1, Vzz's sign and axis say little.", "The remaining notes are on the crystal's structure and ground state.", "One compound that might be among its lowest competing phases, Bi₁₅Ru₁₆O₅₅ (from the Materials Project, space group Cm, with 172 atoms in its primitive cell), went uncalculated, so the energy above the hull may be too low.", "The ground state's band edges weren't searched for again with spin–orbit coupling, so its gap with that may be too wide.", "Without a U, the gap in r²SCAN of a compound with moments on an open d shell can be several times too narrow."]}, "run_times": {"this_property": ["r²SCAN single point with electric field gradients (40 atoms, 80 k-points, spin-polarised, 800 eV cutoff): 1.8 min on 16 vCPUs (AMD EPYC).", "r²SCAN single point (40 atoms, 80 k-points, spin-polarised): 74 s on 16 vCPUs (AMD EPYC).", "Together these used 48 vCPU-minutes."]}}